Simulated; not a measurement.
{"material": "amorphous SiO₂/largely crystalline HfO₂ with an oxide layer of 50% Be and 50% Cs", "family": "dipole layers between amorphous silica and largely crystalline hafnia", "design": {"dopant": "Cs", "codopant": "Be", "share": 50}, "added_cations_1e14_per_cm2": {"Be": 3.63, "Cs": 3.63}, "method": "Learned potentials made this structure. NEP89 quenched the two films, and PET-MAD relaxed them, and then, with every mass set to 25 u, melted the middle of the stack at 5000 K, held it at 3200 K for 4.5 ps, cooled it to 1400 K in 9 ps and then to 100 K, and relaxed it. r²SCAN at 500 eV (PAW, Γ point, dipole correction) then relaxed it for up to 12 steps, towards 0.12 eV/Å. Atoms tagged 0 stayed where the potentials put them, and those tagged 2 moved as one body. The undoped stacks' and crystalline oxides' values were calculated beforehand in the DFT code, with the same PAW files. A threshold shift is the vacuum step of a blank, which is the same stack with a layer of HfO₂, less this stack's.", "check_against_measurements": "This method missed its check: for six elements, differences between mean shifts were 0.32 V off, where 0.25 was allowed and predicting no change gives 0.44. That supports a large change's direction, and not its size. The other quantities are unchecked. No measured shift was compared for Be. No measured shift was compared for Cs.", "limits": "There is no silicon channel, gate metal or fixed charge, and the layer was put at the interface by hand. The potentials have no explicit long-range electrostatics. PET-MAD's energies favour large dipoles more than r²SCAN's do, so it probably exaggerates differences between layers. The slab's free faces can set its gap. The melt's height is fixed by an assumed volume for each oxide, which the added thickness mostly repeats.", "note": "This is one small glass. Its step scatters from glass to glass by 0.6 to 1.2 V, depending on the layer, so only the mean of many is a prediction. A state's shares are as the DFT code divides it among the atoms, and another division would give other shares.", "zero_of_the_shifts": "The blank only adds HfO₂ to HfO₂, which should shift nothing, yet its vacuum step lies 0.26 ± 0.05 V from that of the stack with no layer, for an unknown cause. So the zero of these shifts is unsure by about that much, and those from the blank were mostly more negative than the measured ones.", "threshold_shift_of_all_cells_V": {"mean": -1.373, "standard_error": 0.101, "cells": 124, "mean_from_the_stack_with_no_layer": -1.105}, "r2SCAN": {"vacuum_step_hafnia_less_silica_eV": 0.96, "slab_gap_eV": 3.428, "highest_filled_state_shares": {"O": 0.95, "Si": 0.0, "Hf": 0.04, "Cs": 0.02, "Be": 0.0}, "lowest_empty_state_shares": {"O": 0.7, "Si": 0.28, "Hf": 0.0, "Cs": 0.02, "Be": 0.0}, "threshold_shift_V": -1.414, "largest_force_left_eV_per_angstrom": 0.119, "dopants": {"Be": {"effective_coordination_number": 3.52, "oxygen_bond_angstrom": 1.615, "share_of_its_oxygens_on_Si": 0.23, "share_of_its_oxygens_on_Hf": 0.85}, "Cs": {"effective_coordination_number": 6.85, "oxygen_bond_angstrom": 3.09, "share_of_its_oxygens_on_Si": 0.52, "share_of_its_oxygens_on_Hf": 0.64}}, "Si_O_Si_bridges": 44, "oxygens_on_one_Si": 8, "O_O_bonds": 0}, "structure_from_the_learned_potentials": {"cell_angstrom": [10.5, 10.5, 29.0], "elements": "O O Si Si Si O O O Si O O Si O O Si O Si O Si Si O O O O O Si O Si O O O O Si O Si Si O O Si O O O O Si O O O O O O Si O O Si O O O O O O Si O Si O Si Si O O O Si Si O O O O O O O Hf O O Hf O Hf O Hf Hf O Hf O Hf Hf O O Hf O O O Hf O O O O O O Hf O O Hf O O Hf O O Hf O Hf O Hf O Hf Hf Hf O Hf O Hf O O O Hf O O O O O O O O O Hf O O Hf Cs O Cs O Be O Cs Cs Be Be O Be O O", "tags": "11100011100110011011101000011110000000100010011110101111001111101011100022111121112122111221121122212221122111211111211112212211121212112211111211111111111111", "positions_angstrom": [[3.737, 8.883, 9.733], [9.215, 0.788, 10.697], [0.913, 6.311, 10.913], [5.177, 0.056, 6.822], [10.236, 8.836, 7.207], [8.065, 0.122, 8.521], [2.111, 2.723, 12.767], [1.627, 10.174, 10.455], [5.868, 3.288, 11.922], [1.141, 4.42, 7.601], [4.697, 5.555, 5.641], [1.05, 3.132, 11.652], [5.807, 4.855, 12.532], [2.021, 5.082, 5.236], [1.091, 3.98, 6.035], [1.924, 7.535, 11.386], [10.183, 0.103, 16.749], [6.965, 6.523, 6.784], [9.026, 10.031, 9.669], [4.832, 4.729, 9.459], [1.067, 6.325, 9.315], [5.476, 10.496, 8.385], [8.188, 6.748, 9.205], [4.266, 1.364, 6.422], [8.49, 2.088, 6.792], [3.159, 6.142, 5.767], [2.283, 10.496, 5.451], [4.735, 10.213, 9.771], [1.117, 4.8, 11.489], [1.418, 2.337, 10.245], [5.285, 7.611, 12.495], [9.384, 10.019, 6.412], [2.674, 8.983, 5.965], [4.204, 9.258, 6.542], [2.622, 1.268, 6.435], [8.585, 3.684, 6.448], [8.774, 4.814, 7.628], [2.877, 6.382, 7.354], [2.194, 1.043, 9.646], [6.706, 0.15, 6.215], [2.934, 7.616, 5.083], [1.292, 8.655, 6.796], [8.367, 0.801, 13.271], [8.154, 0.487, 6.943], [1.854, 2.555, 5.856], [8.438, 8.886, 10.663], [3.211, 4.719, 9.309], [8.952, 0.731, 15.911], [5.271, 3.48, 10.406], [9.471, 7.399, 7.015], [5.917, 6.296, 11.74], [7.084, 4.106, 5.857], [5.252, 6.09, 10.276], [8.689, 1.703, 11.986], [7.386, 2.705, 11.749], [5.643, 10.06, 13.725], [10.009, 3.853, 5.602], [5.543, 4.683, 8.005], [3.432, 9.417, 12.284], [9.952, 6.837, 11.306], [8.53, 7.277, 10.675], [7.484, 6.622, 11.69], [2.626, 8.944, 10.929], [2.164, 1.002, 7.994], [5.072, 9.256, 12.442], [2.068, 5.464, 8.417], [10.022, 2.718, 12.129], [3.772, 1.005, 10.062], [4.957, 2.341, 12.898], [8.352, 6.4, 7.647], [6.032, 5.204, 6.531], [10.206, 9.215, 8.788], [9.42, 3.381, 22.273], [1.914, 10.242, 21.654], [7.392, 9.365, 19.942], [3.542, 1.218, 14.545], [7.627, 6.944, 18.557], [0.313, 8.681, 19.733], [3.357, 8.642, 22.102], [6.052, 1.429, 15.502], [7.771, 4.489, 20.209], [8.783, 5.204, 18.422], [9.999, 8.726, 23.917], [5.92, 3.878, 20.915], [1.945, 1.647, 23.579], [3.126, 1.606, 21.916], [7.456, 10.253, 15.066], [5.145, 5.783, 21.007], [2.929, 0.481, 16.349], [4.174, 3.424, 22.068], [8.732, 1.463, 22.068], [0.664, 0.052, 19.937], [4.432, 1.2, 20.216], [6.856, 4.798, 22.813], [5.913, 10.491, 20.92], [7.486, 3.469, 17.684], [9.811, 7.076, 22.031], [7.258, 7.789, 23.844], [5.982, 6.662, 22.892], [5.26, 9.331, 19.01], [9.925, 10.217, 21.777], [1.55, 3.598, 21.779], [2.026, 8.694, 23.732], [7.089, 1.968, 20.855], [10.189, 6.653, 18.099], [0.671, 6.968, 23.492], [1.768, 6.858, 21.794], [2.026, 3.936, 17.951], [6.193, 7.522, 19.792], [2.541, 5.128, 20.081], [1.937, 5.073, 23.802], [3.53, 8.466, 18.269], [2.046, 1.798, 19.991], [9.864, 0.568, 18.284], [8.405, 2.073, 18.908], [9.849, 1.758, 20.393], [8.765, 5.286, 22.033], [5.066, 3.72, 19.135], [5.68, 2.615, 17.213], [5.691, 9.922, 11.06], [1.057, 6.881, 19.67], [3.068, 5.218, 22.093], [0.557, 3.43, 23.473], [2.395, 10.308, 18.519], [8.427, 8.585, 22.439], [9.941, 1.465, 23.76], [8.686, 7.794, 16.88], [10.273, 5.239, 20.212], [8.297, 8.491, 14.883], [7.424, 10.379, 22.436], [1.041, 3.603, 19.637], [9.961, 5.256, 23.813], [8.561, 5.867, 16.385], [5.442, 8.434, 21.655], [7.483, 6.968, 21.406], [2.358, 6.804, 18.034], [3.987, 6.809, 23.154], [4.353, 0.066, 22.34], [4.622, 4.214, 16.63], [3.018, 8.194, 20.203], [3.695, 5.01, 18.27], [6.785, 1.024, 18.324], [9.898, 3.424, 18.352], [0.733, 10.315, 23.366], [9.749, 3.375, 15.21], [7.191, 9.286, 16.99], [5.822, 6.475, 15.362], [1.003, 0.815, 16.122], [3.33, 1.137, 19.083], [3.447, 9.105, 16.317], [1.308, 6.584, 15.5], [0.318, 9.74, 13.398], [6.722, 9.918, 18.37], [3.39, 2.181, 13.333], [4.866, 6.806, 18.365], [5.128, 1.148, 14.251], [3.951, 1.578, 17.641], [10.331, 9.006, 16.639]]}, "structure_after_r2SCAN": {"cell_angstrom": [10.5, 10.5, 29.0], "elements": "O O Si Si Si O O O Si O O Si O O Si O Si O Si Si O O O O O Si O Si O O O O Si O Si Si O O Si O O O O Si O O O O O O Si O O Si O O O O O O Si O Si O Si Si O O O Si Si O O O O O O O Hf O O Hf O Hf O Hf Hf O Hf O Hf Hf O O Hf O O O Hf O O O O O O Hf O O Hf O O Hf O O Hf O Hf O Hf O Hf Hf Hf O Hf O Hf O O O Hf O O O O O O O O O Hf O O Hf Cs O Cs O Be O Cs Cs Be Be O Be O O", "tags": "11100011100110011011101000011110000000100010011110101111001111101011100022111121112122111221121122212221122111211111211112212211121212112211111211111111111111", "positions_angstrom": [[3.715, 8.925, 9.701], [9.323, 0.888, 10.573], [0.921, 6.378, 10.869], [5.177, 0.056, 6.822], [10.236, 8.836, 7.207], [8.065, 0.122, 8.521], [2.286, 2.86, 12.646], [1.638, 10.242, 10.443], [6.003, 3.363, 11.826], [1.141, 4.42, 7.601], [4.697, 5.555, 5.641], [1.166, 3.22, 11.582], [5.878, 4.908, 12.462], [2.021, 5.082, 5.236], [1.091, 3.98, 6.035], [1.911, 7.605, 11.345], [10.429, 0.337, 16.513], [6.965, 6.523, 6.784], [9.065, 10.078, 9.658], [4.835, 4.768, 9.452], [1.07, 6.371, 9.268], [5.476, 10.496, 8.385], [8.171, 6.798, 9.189], [4.266, 1.364, 6.422], [8.49, 2.088, 6.792], [3.159, 6.142, 5.767], [2.283, 10.496, 5.451], [4.737, 10.229, 9.767], [1.175, 4.883, 11.434], [1.489, 2.427, 10.167], [5.238, 7.646, 12.461], [9.384, 10.019, 6.412], [2.674, 8.983, 5.965], [4.204, 9.258, 6.542], [2.622, 1.268, 6.435], [8.585, 3.684, 6.448], [8.774, 4.814, 7.628], [2.877, 6.382, 7.354], [2.227, 1.09, 9.64], [6.706, 0.15, 6.215], [2.934, 7.616, 5.083], [1.292, 8.655, 6.796], [8.448, 0.891, 13.095], [8.154, 0.487, 6.943], [1.854, 2.555, 5.856], [8.48, 8.958, 10.666], [3.213, 4.733, 9.304], [9.196, 0.91, 15.64], [5.336, 3.523, 10.342], [9.471, 7.399, 7.015], [5.912, 6.36, 11.705], [7.084, 4.106, 5.857], [5.242, 6.143, 10.241], [8.806, 1.814, 11.859], [7.539, 2.854, 11.596], [5.741, 10.118, 13.647], [10.009, 3.853, 5.602], [5.543, 4.683, 8.005], [3.455, 9.475, 12.256], [9.946, 6.851, 11.254], [8.534, 7.348, 10.656], [7.464, 6.744, 11.665], [2.63, 9.005, 10.916], [2.164, 1.002, 7.994], [5.097, 9.302, 12.424], [2.068, 5.464, 8.417], [10.152, 2.786, 12.04], [3.803, 1.042, 10.046], [5.123, 2.378, 12.754], [8.352, 6.4, 7.647], [6.032, 5.204, 6.531], [10.206, 9.215, 8.788], [9.762, 3.625, 22.002], [2.256, 10.486, 21.383], [7.73, 9.594, 19.673], [3.72, 1.35, 14.392], [7.947, 7.149, 18.29], [0.66, 8.922, 19.465], [3.698, 8.886, 21.831], [6.272, 1.599, 15.292], [8.111, 4.7, 19.934], [9.113, 5.417, 18.168], [10.34, 8.969, 23.646], [6.261, 4.109, 20.667], [2.286, 1.891, 23.308], [3.467, 1.849, 21.645], [7.643, 10.407, 14.921], [5.498, 6.026, 20.73], [3.147, 0.676, 16.213], [4.515, 3.668, 21.797], [9.073, 1.706, 21.797], [0.978, 0.295, 19.691], [4.769, 1.448, 19.95], [7.197, 5.042, 22.542], [6.248, 10.727, 20.66], [7.802, 3.693, 17.415], [10.152, 7.319, 21.76], [7.599, 8.032, 23.573], [6.324, 6.906, 22.621], [5.591, 9.562, 18.76], [10.267, 10.461, 21.506], [1.891, 3.841, 21.508], [2.367, 8.937, 23.461], [7.42, 2.211, 20.591], [10.512, 6.892, 17.827], [1.013, 7.212, 23.221], [2.11, 7.101, 21.523], [2.343, 4.196, 17.68], [6.523, 7.745, 19.536], [2.879, 5.368, 19.81], [2.279, 5.316, 23.531], [3.867, 8.684, 18.024], [2.376, 2.044, 19.713], [10.123, 0.778, 18.047], [8.708, 2.323, 18.667], [10.188, 2.014, 20.128], [9.106, 5.529, 21.762], [5.4, 3.954, 18.88], [5.969, 2.839, 17.0], [5.715, 9.91, 11.015], [1.383, 7.118, 19.408], [3.41, 5.462, 21.822], [0.898, 3.674, 23.202], [2.711, 10.535, 18.286], [8.769, 8.829, 22.168], [10.282, 1.709, 23.49], [9.011, 7.984, 16.642], [10.604, 5.478, 19.935], [8.521, 8.664, 14.658], [7.766, 10.622, 22.166], [1.365, 3.836, 19.362], [10.303, 5.5, 23.542], [8.902, 6.067, 16.125], [5.783, 8.677, 21.384], [7.825, 7.21, 21.134], [2.681, 7.042, 17.769], [4.328, 7.052, 22.883], [4.694, 0.31, 22.069], [4.936, 4.44, 16.375], [3.352, 8.425, 19.939], [4.024, 5.245, 18.025], [7.106, 1.252, 18.083], [10.224, 3.647, 18.079], [1.074, 10.559, 23.096], [9.923, 3.59, 14.986], [7.501, 9.491, 16.794], [6.14, 6.721, 15.235], [1.237, 1.08, 15.913], [3.654, 1.392, 18.844], [3.762, 9.331, 16.089], [1.65, 6.617, 15.302], [0.426, 9.842, 13.356], [7.057, 10.144, 18.164], [3.567, 2.289, 13.2], [5.194, 7.037, 18.098], [5.292, 1.247, 14.121], [4.228, 1.833, 17.402], [10.619, 9.244, 16.368]]}, "run_times": ["melt and quench of 2 cells with the learned potential PET-MAD, 64 runs (158 atoms): 2,095 to 4,221 s each on 4 vCPUs (AMD EPYC, Intel Xeon).", "r²SCAN relaxation, 125 runs (158 atoms): 93 to 1,151 s each on 16 vCPUs (AMD EPYC, Intel Xeon).", "HSE06 single point, 4 runs (158 atoms): 336 to 896 s each on 16 vCPUs (AMD EPYC, Intel Xeon)."]}